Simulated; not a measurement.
{"formula": "CoCrSe4", "space_group": "C2/m", "property": "band gap", "method": {"name": "HSE06, without phonons or spin–orbit coupling", "program": "dft", "known_error": "In our tests HSE06 left no gap in two magnets that are measured to have one of about 1 eV or more."}, "notes": ["The calculation keeps the crystal's symmetry, so it could miss a gap that needs orbitals or charges to order, or atoms to pair.", "The remaining notes are on the crystal's structure and ground state.", "Without a U, r²SCAN+rVV10 can turn an insulating sulfide or selenide with moments into a metal, as r²SCAN did GaV₄S₈ in our tests, though most such metals had no gap in HSE06 either.", "r²SCAN+rVV10 can give a metal moments that are too large, or that the real one lacks, and can choose the wrong order."], "caution": "The crystal's structure or ground state is in some doubt; see the notes after the results.", "values": {"band_gap_eV": 0.0}, "structure": {"cell": {"a": 12.575, "b": 3.484, "c": 5.958, "beta": 118.35}, "sites": [["Co", "2a", 0, 0, 0], ["Cr", "2d", 0, 0.5, 0.5], ["Se", "4i", 0.1262, 0, 0.4514], ["Se", "4i", 0.3787, 0, 0.0311]], "relaxed_in": "r²SCAN+rVV10", "starting_structure": "a calculated one from the Alexandria database"}, "ground_state": {"method": "r²SCAN+rVV10", "program": "dft", "energy_above_hull_meV_per_atom": 87, "band_gap_eV": 0.0, "magnetic_order": "ferromagnetic", "kind_of_order_is_decided_in_this_method": false}, "notes_on_the_results": {"notes": ["Neither spin has a gap at the Fermi level in HSE06.", "The remaining notes are on the crystal's structure and ground state.", "The magnetic order is undecided, since the lowest states are too close to rank with confidence."]}, "run_times": {"this_property": ["HSE06 single point with band energies, 2 runs (6 atoms, 135 k-points, bands at 12 k-points, spin-polarised): 48 to 62 s each on 16 vCPUs (Intel Xeon).", "PBEsol+U single point, 6 runs (6 atoms, 36 k-points, spin-polarised): 6 to 10 s each on 4 vCPUs (Intel Xeon), summing to 45 s.", "PBEsol+U search for the lowest filling of the orbitals (6 atoms, 36 k-points, spin-polarised, light settings): 27 s on 4 vCPUs (Intel Xeon).", "Together these used 34 vCPU-minutes."]}}